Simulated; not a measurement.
{"material": "amorphous In₇₄Ga₁₄Zn₁₂ oxide", "family": "amorphous oxide semiconductors", "design": {"base": "In", "second": "Zn", "second_percent": 12, "third": "Ga", "third_percent": 14, "fourth": null, "fourth_percent": 0}, "nominal_atomic_percent": {"Ga": 5.74, "In": 30.33, "O": 59.02, "Zn": 4.92}, "method": "One cell of this glass, which learned potentials quenched from the melt and DFT then relaxed. One cell's values scatter about the glass's. Springs kept the hot anions from pairing. So fast a quench leaves more disorder than a real glass has, and the composition may really crystallise or unmix. VASP then calculated the cells in r²SCAN+rVV10 at one k-point, without spin. A cell counts as relaxed if no force is over 0.15 eV/Å. A learned potential proposes how the ions follow a strain or a field, and directions in which it slides are pinned. That can leave one cell's modulus a fifth too high. The moduli are Voigt's averages, an upper bound. Neighbours are counted within 1.32 times the cation's usual distance to its three nearest anions, and their means are over the cations. The mean bond length averages each kind of bond's median. The formation energy is from the elements' crystals and molecules, whose runs had their own cutoff and k-meshes, with no correction. The electrons' responses are plain r²SCAN's. ε∞ is from our DFT code, by perturbation theory on a 3×3×3 mesh, with the cells as VASP had relaxed them. The ions' part of κ is VASP's, with Born charges from a finite field at one k-point. The spectrum is VASP's, of independent electrons on a 3×3×3 mesh, with the empty bands raised by HSE06's shift. Tauc's line is fitted where α is 30,000 to 200,000 per cm, and no gap is given where it ends well below the cells' lowest transitions. The index is at 633 nm, from our DFT code's ε∞, with that spectrum's dispersion.", "check_against_measurements": {"summary": "Against measurements on dense films and bulk glasses of oxides and oxynitrides, this method's mean error, and its root-mean-square error in a change, were: density 1% low and 5% (45 cases); Young's modulus 18% low and 21% (29 cases); index 1% high and 3% (34 cases); dielectric constant κ 3% low and 37% (76 cases); Tauc gap 13% low and 23% (31 cases, and 1 with no value). Over amorphous materials of all sorts, they were 1% high and 2% for 50 bond lengths, and 1% high and 13% for 53 coordination numbers. No formation energy or thermal conductivity was compared. Those cases had ε∞ from VASP's finite field at one k-point, so the index and κ with our DFT code's ε∞ haven't been compared with measurements.", "properties": {"density": {"bar": "met", "least_change_taken_as_resolved": "12%"}, "Young's modulus": {"bar": "missed, with an error in a change of 21% (23% among films), against a bar of 11% and 64% for predicting no change", "least_change_taken_as_resolved": "26%"}, "refractive index": {"bar": "missed, with an error in a change of 4.1% among films, against a bar of 3.5% and 19% for predicting no change", "least_change_taken_as_resolved": "7%"}, "dielectric constant κ": {"bar": "missed, with an error in a change of 37% (45% among films), against a bar of 15% and 90% for predicting no change", "least_change_taken_as_resolved": "57%"}, "mean bond length": {"bar": "missed, with an error in a change of 2.7% among films, against a bar of 2% and 22% for predicting no change", "least_change_taken_as_resolved": "4%"}, "mean coordination number": {"bar": "missed, with an error in a change of 13% (15% among films), against a bar of 10% and 69% for predicting no change", "least_change_taken_as_resolved": "17%"}}}, "atoms_in_the_cell": {"Ga": 6, "In": 30, "O": 59, "Zn": 5}, "density_g_per_cm3": 6.664, "youngs_modulus_gpa": 106.165, "mean_coordination": 5.366, "mean_bond_length_angstrom": 2.119, "formation_energy_ev_per_atom": -1.792, "static_dielectric_constant": 15.602, "refractive_index": 2.183, "bulk_modulus_gpa": 95.94, "shear_modulus_gpa": 40.349, "electronic_dielectric_constant": 4.462, "hse06_gap_between_levels_at_gamma_ev": 2.138, "failures": [], "structure_from_the_learned_potential": {"cubic_cell_side_angstrom": 10.902, "positions_angstrom": {"Ga": [[9.49, 9.643, 6.713], [9.971, 3.451, 7.205], [7.808, 1.469, 8.201], [7.376, 7.662, 10.208], [6.057, 8.005, 2.154], [2.858, 4.173, 1.797]], "In": [[8.359, 2.318, 1.044], [9.495, 10.61, 9.955], [5.303, 2.514, 6.21], [8.59, 7.388, 3.911], [3.939, 2.273, 9.66], [10.471, 6.396, 6.778], [1.932, 8.603, 7.053], [10.594, 4.64, 1.674], [10.239, 1.449, 4.173], [10.595, 7.482, 9.768], [4.342, 8.242, 5.046], [5.193, 2.274, 2.494], [4.866, 10.667, 7.739], [0.691, 2.829, 10.018], [2.38, 5.848, 9.724], [8.345, 4.15, 4.374], [1.844, 5.685, 4.655], [5.215, 5.097, 4.334], [1.988, 10.051, 9.769], [6.404, 10.707, 10.899], [6.725, 10.368, 4.428], [5.267, 4.946, 10.743], [7.028, 7.912, 7.149], [3.575, 9.621, 1.77], [2.955, 0.762, 4.346], [2.231, 3.266, 6.979], [0.84, 9.241, 4.063], [9.102, 10.031, 2.074], [8.433, 4.758, 9.52], [5.412, 5.263, 7.58]], "O": [[6.61, 3.847, 3.082], [3.643, 6.481, 4.253], [8.351, 3.166, 8.085], [4.742, 0.351, 9.783], [2.698, 9.708, 5.294], [1.405, 5.356, 2.699], [9.497, 2.831, 5.557], [2.839, 8.557, 0.023], [1.363, 3.186, 1.202], [8.141, 8.907, 5.627], [2.198, 8.441, 2.723], [0.898, 10.126, 7.987], [9.035, 5.631, 2.696], [7.813, 1.136, 10.011], [9.076, 0.089, 7.924], [9.839, 3.584, 10.818], [9.849, 0.717, 0.912], [3.701, 1.627, 7.487], [10.65, 10.466, 5.539], [0.926, 7.519, 5.511], [8.467, 0.402, 3.728], [5.611, 9.566, 6.11], [1.934, 1.123, 10.44], [5.501, 6.842, 6.207], [5.323, 9.083, 0.745], [6.348, 6.747, 0.639], [7.244, 4.109, 0.294], [7.504, 8.933, 2.856], [3.397, 5.669, 0.804], [3.425, 0.751, 2.259], [9.532, 2.994, 2.781], [3.949, 4.23, 6.266], [6.676, 1.117, 1.615], [6.449, 6.595, 3.356], [8.891, 6.647, 10.483], [6.374, 8.786, 9.02], [0.914, 0.411, 3.19], [5.087, 1.219, 4.501], [4.278, 3.162, 0.697], [0.741, 6.138, 0.16], [3.502, 9.181, 8.297], [10.158, 4.987, 8.258], [0.886, 4.7, 6.144], [2.36, 3.806, 9.134], [10.148, 8.505, 3.014], [1.26, 7.046, 8.354], [0.37, 2.32, 7.947], [8.913, 5.986, 5.43], [6.456, 1.037, 7.109], [9.535, 8.094, 7.789], [5.372, 3.695, 8.979], [5.02, 9.204, 3.349], [8.114, 9.347, 0.112], [6.533, 4.159, 5.777], [3.768, 3.689, 3.344], [4.342, 6.314, 9.218], [1.618, 1.84, 5.482], [0.106, 9.35, 10.529], [7.111, 6.206, 8.56]], "Zn": [[4.513, 8.208, 9.811], [7.318, 5.349, 1.842], [1.918, 7.03, 1.5], [0.783, 0.709, 6.843], [1.528, 1.237, 1.536]]}}, "structure_relaxed_by_dft": {"cubic_cell_side_angstrom": 10.856, "positions_angstrom": {"Ga": [[9.454, 9.612, 6.681], [9.954, 3.478, 7.164], [7.779, 1.501, 8.159], [7.341, 7.629, 10.134], [6.033, 7.983, 2.122], [2.836, 4.146, 1.806]], "In": [[8.332, 2.306, 1.063], [9.496, 10.583, 9.881], [5.246, 2.502, 6.189], [8.55, 7.363, 3.899], [3.894, 2.248, 9.631], [10.421, 6.385, 6.768], [1.925, 8.568, 7.019], [10.553, 4.633, 1.688], [10.222, 1.446, 4.169], [10.536, 7.433, 9.763], [4.323, 8.22, 4.995], [5.167, 2.255, 2.479], [4.878, 10.59, 7.705], [0.665, 2.823, 9.986], [2.361, 5.835, 9.701], [8.301, 4.129, 4.366], [1.901, 5.581, 4.692], [5.201, 5.083, 4.307], [1.978, 9.987, 9.73], [6.397, 10.672, 10.834], [6.707, 10.352, 4.367], [5.237, 4.913, 10.688], [7.023, 7.87, 7.089], [3.56, 9.604, 1.731], [2.931, 0.771, 4.313], [2.199, 3.234, 6.979], [0.852, 9.175, 4.049], [9.114, 9.976, 2.033], [8.395, 4.739, 9.5], [5.382, 5.241, 7.54]], "O": [[6.579, 3.821, 3.067], [3.636, 6.461, 4.191], [8.314, 3.205, 8.037], [4.728, 0.352, 9.733], [2.696, 9.673, 5.286], [1.403, 5.314, 2.734], [9.427, 2.797, 5.546], [2.813, 8.481, 0.023], [1.343, 3.163, 1.196], [8.122, 8.873, 5.57], [2.228, 8.418, 2.727], [0.86, 10.069, 7.964], [8.991, 5.606, 2.713], [7.802, 1.162, 9.975], [9.046, 0.123, 7.871], [9.775, 3.575, 10.792], [9.876, 0.734, 0.887], [3.658, 1.599, 7.435], [10.628, 10.402, 5.504], [0.952, 7.45, 5.491], [8.47, 0.394, 3.689], [5.606, 9.532, 6.047], [1.928, 1.114, 10.371], [5.47, 6.817, 6.172], [5.298, 9.055, 0.7], [6.298, 6.719, 0.619], [7.185, 4.079, 0.297], [7.494, 8.904, 2.804], [3.394, 5.647, 0.819], [3.406, 0.771, 2.226], [9.509, 2.985, 2.786], [3.861, 4.259, 6.228], [6.66, 1.085, 1.629], [6.428, 6.576, 3.342], [8.843, 6.603, 10.495], [6.349, 8.787, 8.934], [0.906, 0.374, 3.168], [5.066, 1.219, 4.473], [4.26, 3.143, 0.7], [0.732, 6.091, 0.195], [3.483, 9.138, 8.262], [10.142, 4.997, 8.28], [0.815, 4.637, 6.136], [2.342, 3.794, 9.113], [10.126, 8.436, 2.989], [1.249, 7.032, 8.333], [0.355, 2.298, 7.932], [8.837, 5.966, 5.453], [6.429, 1.04, 7.069], [9.455, 8.068, 7.781], [5.338, 3.65, 8.913], [5.006, 9.191, 3.306], [8.106, 9.316, 0.073], [6.48, 4.14, 5.771], [3.733, 3.653, 3.366], [4.319, 6.279, 9.164], [1.573, 1.854, 5.428], [0.111, 9.297, 10.52], [7.077, 6.199, 8.542]], "Zn": [[4.502, 8.16, 9.769], [7.291, 5.342, 1.824], [1.929, 6.989, 1.538], [0.781, 0.702, 6.816], [1.451, 1.206, 1.504]]}}, "run_times": ["r²SCAN response to a field in our DFT code, 4 runs (100 atoms): 28 to 32 s each on one H100."]}